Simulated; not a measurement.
{"formula": "Sr2NiAuSn4", "space_group": "Amm2", "property": "plasma frequency and Fermi velocity", "method": {"name": "r²SCAN", "program": "The DFT code and BoltzTraP2 26.3.1", "known_error": "In our tests on 28 metals, its plasma frequencies missed the measured ones by 13% in the median and were mostly too high, most of all in the magnets Fe and FeSn, at 1.7 and 2.6 times the measured."}, "notes": ["BoltzTraP2 interpolated the bands from 432 irreducible k-points. The sums over the Fermi surface are at 300 K, without spin–orbit coupling. The plasma frequency is Drude's, unscreened. All electrons are taken to have one mean free path λ, which isn't calculated. Correlations that make electrons heavier are left out."], "values": {"plasma_frequency_eV": 4.28, "rms_fermi_velocity_1e5_m_per_s": 7.05, "resistivity_times_mean_free_path_1e-16_ohm_m2": 19.5, "lowest_plasma_frequency_eV": 3.17, "highest_plasma_frequency_eV": 4.8, "resistivity_times_mean_free_path_along_best_axis_1e-16_ohm_m2": 15.2, "resistivity_times_mean_free_path_along_worst_axis_1e-16_ohm_m2": 35.9}, "structure": {"cell": {"a": 4.563, "b": 4.648, "c": 19.539}, "sites": [["Sr", "2a", 0, 0, 0], ["Sr", "2b", 0.5, 0, 0.2177], ["Ni", "2a", 0, 0, 0.791], ["Au", "2b", 0.5, 0, 0.438], ["Sn", "2a", 0, 0, 0.3531], ["Sn", "2a", 0, 0, 0.6614], ["Sn", "2b", 0.5, 0, 0.575], ["Sn", "2b", 0.5, 0, 0.8531]], "relaxed_in": "r²SCAN", "starting_structure": "a calculated one from the Open Quantum Materials Database"}, "ground_state": {"method": "r²SCAN", "program": "dft", "energy_above_hull_meV_per_atom": 15, "magnetic_order": "none"}, "notes_on_the_results": {"notes": ["The plasma frequency is 4.80 eV along a, 4.69 along b and 3.17 along c, with a root mean square of 4.28. On their own k-mesh, these sums have 0.37 states per eV and atom at the Fermi level.", "The resistivity times λ is 15.2 × 10⁻¹⁶ Ω m² along a, 16.6 along b and 35.9 along c, with a harmonic mean of 19.5."]}, "run_times": {"this_property": ["r²SCAN single point with band energies (8 atoms, 280 k-points, bands at 70 k-points): 37 s on 4 vCPUs (AMD EPYC).", "r²SCAN single point with band energies, 4 runs (8 atoms, 280 k-points): from 19 s (bands at 432 k-points) to 26 s (bands at 320 k-points) on 16 vCPUs (AMD EPYC), summing to 88 s.", "BoltzTraP2, band interpolation and Boltzmann transport, 3 runs (8 atoms, 5 bands): from 4 s (70 irreducible k-points) to 5 s (432 irreducible k-points) on 4 vCPUs (Intel Xeon), summing to 13 s.", "Together these used 27 vCPU-minutes."]}}